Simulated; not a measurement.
{"formula": "Cu4Sn7S16", "space_group": "R3m", "property": "band gap under pressure", "method": {"name": "r²SCAN, from cells of slightly less and more volume with the shape and atoms relaxed, at 0 K", "program": "dft", "known_error": "In our tests of r²SCAN on nine mostly stiff crystals without moments, the gap's dE/d ln V was on average 1.0 eV from the measured one and its dE/dP 7 meV per GPa, though a soft crystal's error per GPa can be many times that."}, "notes": ["The slopes leave out spin–orbit coupling, which can change them.", "The remaining notes are on the crystal's structure and ground state.", "r²SCAN puts Cu's and Ag's filled d levels too high, so such a compound's gap is typically 0.6 to 1.1 eV too narrow, and can close."], "caution": "Some of these results are doubtful; see the notes after them.", "structure": {"cell": {"a": 7.382, "c": 36.37}, "sites": [["Cu", "3a", 0, 0, 0], ["Cu", "3a", 0, 0, 0.1076], ["Cu", "3a", 0, 0, 0.295], ["Cu", "3a", 0, 0, 0.5875], ["Sn", "3a", 0, 0, 0.7981], ["Sn", "9b", 0.1634, 0.8366, 0.3776], ["Sn", "9b", 0.1659, 0.8341, 0.8799], ["S", "3a", 0, 0, 0.1713], ["S", "3a", 0, 0, 0.4191], ["S", "3a", 0, 0, 0.6725], ["S", "3a", 0, 0, 0.9207], ["S", "9b", 0.159, 0.841, 0.2533], ["S", "9b", 0.1616, 0.8384, 0.7538], ["S", "9b", 0.171, 0.829, 0.5049], ["S", "9b", 0.1736, 0.8264, 0.0038]], "relaxed_in": "r²SCAN", "starting_structure": "a calculated one from the Materials Project"}, "values": {"gap_slope_with_pressure_meV_per_GPa": null, "gap_slope_with_log_volume_eV": null, "least_direct_gap_slope_with_log_volume_eV": null, "hydrostatic_bulk_modulus_GPa": null}, "ground_state": {"method": "r²SCAN", "program": "dft", "energy_above_hull_meV_per_atom": 13, "band_gap_eV": 0.05, "band_gap_with_spin_orbit_eV": 0.06, "magnetic_order": "none"}, "notes_on_the_results": {"notes": ["Under pressure the structure rearranges, with atoms moving by up to 0.10 Å, so the numbers that follow may be far off, and don't count as results. With 1% less and more volume (steps of 0.01 in ln V), and the shape and atoms relaxed, the pressure changes by +0.52 and −0.53 GPa, which is a bulk modulus of 52.3 GPa. Each 1% of volume changes a by 0.20% and c by 0.60%. The r²SCAN gap falls under 0.05 eV, which counts as none, when squeezed, so no slope is given. From the squeezed cell to the stretched one, the conduction bands begin 0.031, 0.054 and 0.075 eV above the top of the valence bands.", "Its elastic constants didn't settle whether the structure is mechanically stable, and these results are for it with its symmetry kept.", "The remaining notes are on the crystal's structure and ground state.", "The ground state's band edges weren't searched for again with spin–orbit coupling, so its gap with that may be too wide."]}, "run_times": {"this_property": ["r²SCAN relaxation in a fixed cell, 7 runs (27 atoms, 196 k-points): from 69 s (6 steps) to 2.2 min (4 steps) on 16 vCPUs, summing to 12 min.", "r²SCAN single point with band energies, 3 runs (27 atoms, 108 k-points, bands at 49 k-points): 49 to 71 s each on 16 vCPUs (Intel Xeon), summing to 3.0 min.", "Together these used 4.0 vCPU-hours."]}}